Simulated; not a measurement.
{"formula": "Li4MnW3O12", "space_group": "P2", "property": "relaxed structure and formation energy", "method": {"name": "r²SCAN+U (U = 1.7 eV on Mn and 3 eV on W)", "program": "dft", "known_error": "On oxides and halides with a U in our tests, it missed measured formation enthalpies by 0.03 eV per atom and volumes by 1% on average. Its competing phases and elements may have used any of our builds. Put on one zero, their energies agreed within 0.13 meV per atom in nine of ten, but about one magnetic run in fifty ended in another state."}, "notes": ["A learned potential took the relaxation's first steps, and DFT finished it. No distortion of lower symmetry was looked for, except any that an order of spins or orbitals brings, so the crystal may be unstable against one.", "The values with spin–orbit coupling rest on a further run, with no atom moved and the spins started along c. All the others leave it out.", "The hull is built from a list of measured and predicted phases of these elements, in the same method. Most of those were relaxed by a learned potential and then loosely by DFT, which in a few left the potential's cell as it was.", "The energies of the metals with a U, and of O₂, F₂ and Cl₂, each have a shift that is fitted to measured formation enthalpies.", "A label such as Li1 counts that element's sites, in the structure's order.", "The formation energy is relative to bcc Li, Mn's fitted energy, W's fitted energy and O₂'s fitted energy.", "The relaxed crystal is itself among the listed phases, one from the Materials Project.", "Its gap is called direct or indirect in the zone of the magnetic cell, which is twice as large as the crystal's primitive cell and folds its bands.", "The formation energy isn't corrected for spin–orbit coupling.", "In our tests on oxides of divalent Mn or Ni, the gap in r²SCAN with a U was mostly too narrow, by up to 1.8 eV.", "r²SCAN+U can choose the wrong magnetic order, or give one to a crystal that really has none."], "values": {"formation_energy_eV_per_atom": -2.276, "energy_above_hull_meV_per_atom": 60, "band_gap_eV": 2.0, "gap_is_direct": false, "least_direct_gap_eV": 2.16, "density_g_per_cm3": 6.21, "volume_Å3_per_atom": 11.04, "magnetic_order": "antiferromagnetic", "kind_of_order_is_decided_in_this_method": true, "net_moment_μB_per_formula_unit": 0.0, "band_gap_with_spin_orbit_eV": 1.97, "dimensions_of_bonding": 3, "is_polar": true, "nearest_neighbours_Å": {"W–O": 1.81, "Li–O": 1.87, "Mn–O": 2.09}, "neighbours": {"Li1": "6 O (2 at 2.13, 2 at 2.15 and 2 at 2.18 Å) [LiO₆ octahedron, angles 77 to 114°]", "Li2": "4 O (2 at 1.88 and 2 at 2.28 Å, the nearest two 139° apart) [LiO₄, with angles of 94, 101, 136 and 139°; 2 more O at 2.83 Å]", "Li3": "6 O (2 at 1.87, 2 at 2.26 and 2 at 2.68 Å, the nearest two 147° apart) [2 more O at 3.06 Å]", "Li4": "6 O (2 at 1.90, 2 at 2.15 and 2 at 2.56 Å, the nearest two 108° apart) [LiO₆ octahedron, uneven bonds, angles 66 to 108°]", "Mn": "6 O (2 at 2.09, 2 at 2.12 and 2 at 2.33 Å) [MnO₆ octahedron, uneven bonds, angles 71 to 97°]", "W1 and W3": "6 O (4 at 1.81 to 1.89 and 2 at 2.14 to 2.24 Å) [WO₆ octahedron, uneven bonds, angles 74 to 101°]", "W2": "6 O (2 at 1.81, 2 at 1.90 and 2 at 2.12 Å) [WO₆ octahedron, uneven bonds, angles 75 to 102°]", "O1": "1 W at 1.84 Å, 2 Li at 1.87 and 2.15 Å and 1 Mn at 2.33 Å", "O2": "1 W at 1.81 Å, 1 Li at 1.90 Å and 1 Mn at 2.09 Å", "O3": "2 W at 1.81 and 2.24 Å and 2 Li at 2.18 and 2.26 Å", "O4": "1 W at 1.81 Å, 1 Mn at 2.12 Å and 2 Li at 2.15 and 2.28 Å", "O5": "2 Li at 1.88 and 2.56 Å and 2 W at 1.90 and 2.14 Å", "O6": "2 W at 1.89 and 2.12 Å and 2 Li at 2.13 and 2.68 Å"}, "shortest_distances_of_other_pairs_Å": {"Li–Li": 2.72, "Mn–W": 2.94, "Li–W": 3.09, "W–W": 3.2, "Li–Mn": 3.38}, "lowest_mixture_of_other_formulas": [{"formula": "Li2MnW2O8", "space_group": "P-1", "share_of_atoms": 0.65, "formation_energy_eV_per_atom": -2.319, "structure_is_from": "OQMD"}, {"formula": "Li2WO4", "space_group": "I4_1/amd", "share_of_atoms": 0.35, "formation_energy_eV_per_atom": -2.369, "structure_is_from": "the Materials Project"}], "energy_above_that_mixture_meV_per_atom": 60}, "structure": {"cell": {"a": 4.951, "b": 8.89, "c": 5.018, "beta": 91.17}, "sites": [["Li", "1a", 0, 0, 0], ["Li", "1b", 0, 0.3441, 0.5], ["Li", "1c", 0.5, 0.8725, 0], ["Li", "1d", 0.5, 0.5129, 0.5], ["Mn", "1a", 0, 0.5989, 0], ["W", "1b", 0, 0.7715, 0.5], ["W", "1c", 0.5, 0.311, 0], ["W", "1d", 0.5, 0.0872, 0.5], ["O", "2e", 0.191, 0.8121, 0.8097], ["O", "2e", 0.2262, 0.6376, 0.3495], ["O", "2e", 0.2605, 0.9577, 0.3465], ["O", "2e", 0.2679, 0.4398, 0.8345], ["O", "2e", 0.2942, 0.2705, 0.3073], ["O", "2e", 0.2972, 0.1309, 0.8057]], "relaxed_in": "r²SCAN+U (U = 1.7 eV on Mn and 3 eV on W)", "before_relaxation": {"source": "a calculated one from the Materials Project", "space_group": "P2", "cell": {"a": 5.05, "b": 8.889, "c": 5.156, "beta": 91.38}, "sites": [["Li", "1a", 0, 0, 0], ["Li", "1b", 0, 0.3697, 0.5], ["Li", "1c", 0.5, 0.8776, 0], ["Li", "1d", 0.5, 0.517, 0.5], ["Mn", "1a", 0, 0.6083, 0], ["W", "1b", 0, 0.7796, 0.5], ["W", "1c", 0.5, 0.3122, 0], ["W", "1d", 0.5, 0.0985, 0.5], ["O", "2e", 0.1915, 0.813, 0.8132], ["O", "2e", 0.2225, 0.6386, 0.3525], ["O", "2e", 0.2555, 0.9628, 0.355], ["O", "2e", 0.2649, 0.4438, 0.84], ["O", "2e", 0.2964, 0.278, 0.3145], ["O", "2e", 0.3023, 0.1318, 0.8131]]}}, "notes_on_the_results": {"notes": ["The lowest orders that were compared lie within 1 meV per magnetic atom of each other, so in this method the crystal would order only below about 10 K, if at all, unless other pairs of spins couple more strongly.", "Through its 4 to 6 O, each Li shares faces with 0 to 2 Li, edges with 0 to 2 Li, 0 to 1 Mn and 0 to 3 W, and corners with 0 to 4 Mn and 2 to 6 W. Through its 6 O, Mn shares edges with 1 Li and 2 W, and corners with 8 Li and 2 W. Through its 6 O, W1 shares edges with 2 Li and 2 Mn, and corners with 6 Li and 2 W (W–O–W 134°). Through its 6 O, W2 shares edges with 3 Li and 2 W, and corners with 6 Li and 2 Mn. Through its 6 O, W3 shares edges with 3 Li and 2 W, and corners with 6 Li and 2 W (W–O–W 134°).", "Another structure of this formula, one from the Materials Project in space group P1, lies 9 meV per atom above the crystal.", "Occupations of the d shells' natural orbitals, out of 1 for each spin, with U = 1.7 eV on Mn and 3 eV on W: Mn, majority 1.00, 0.99 × 2, 0.98 × 2 and minority 0.11, 0.08, 0.04, 0.03 × 2; W1, 0.40, 0.38, 0.37, 0.36, 0.33 in both spins; W2, 0.39 × 2, 0.35, 0.34, 0.32 in both spins; W3, 0.40, 0.39, 0.34, 0.33 × 2 in both spins."]}, "run_times": {"relaxation_and_ground_state": ["The learned potential PET-OMat, first guess at the structure, which DFT may not use (20 atoms): 10 s on 4 vCPUs (Intel Xeon).", "r²SCAN+U single point, 4 runs (spin-polarised): from 10 s (20 atoms, 48 k-points) to 32 s (20 atoms, 192 k-points) on 16 vCPUs, summing to 80 s.", "r²SCAN+U single point, 10 runs (spin-polarised, light settings): from 11 s (20 atoms, 32 k-points) to 88 s (40 atoms, 18 k-points) on 4 vCPUs, summing to 5.4 min.", "r²SCAN+U single point (40 atoms, 96 k-points, spin-polarised): 5 s on one H100 GPU.", "r²SCAN+U relaxation (20 atoms, 48 k-points, spin-polarised, 11 steps): 27 s on 16 vCPUs (AMD EPYC).", "r²SCAN+U single point with band energies (40 atoms, 96 k-points, bands at 71 k-points, spin-polarised): 6 s on one H100 GPU.", "r²SCAN+U single point with band energies, 2 runs (40 atoms, 96 k-points, spin-polarised): 87 s (bands at 44 k-points) and 99 s (bands at 27 k-points) on 16 vCPUs.", "r²SCAN+U single point with band energies (40 atoms, 16 k-points, bands at 15 k-points, spin-polarised): 35 s on 16 vCPUs (Intel Xeon).", "r²SCAN+U+SOC single point with band energies (40 atoms, 16 k-points, bands at 15 k-points): 24 s on one H100 GPU.", "Together these used 1.8 vCPU-hours and 35 s of an H100."]}}